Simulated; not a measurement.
{"formula": "ScRe2", "space_group": "P6_3/mmc", "property": "plasma frequency and Fermi velocity", "method": {"name": "r²SCAN", "program": "The DFT code and BoltzTraP2 26.3.1", "known_error": "In our tests on 28 metals, its plasma frequencies missed the measured ones by 13% in the median and were mostly too high, most of all in the magnets Fe and FeSn, at 1.7 and 2.6 times the measured."}, "notes": ["BoltzTraP2 interpolated the bands from 520 irreducible k-points. The sums over the Fermi surface are at 300 K, without spin–orbit coupling. The plasma frequency is Drude's, unscreened. All electrons are taken to have one mean free path λ, which isn't calculated. Correlations that make electrons heavier are left out."], "structure": {"cell": {"a": 5.267, "c": 8.557}, "sites": [["Sc", "4f", "1/3", "2/3", 0.0622], ["Re", "2a", 0, 0, 0], ["Re", "6h", 0.8283, 0.6566, 0.25]], "relaxed_in": "r²SCAN", "starting_structure": "a measured one from the Crystallography Open Database"}, "values": {"plasma_frequency_eV": 4.08, "rms_fermi_velocity_1e5_m_per_s": 4.07, "resistivity_times_mean_free_path_1e-16_ohm_m2": 13.1, "lowest_plasma_frequency_eV": 3.98, "highest_plasma_frequency_eV": 4.28, "resistivity_times_mean_free_path_along_best_axis_1e-16_ohm_m2": 11.7, "resistivity_times_mean_free_path_along_worst_axis_1e-16_ohm_m2": 14.0}, "ground_state": {"method": "r²SCAN", "program": "dft", "energy_above_hull_meV_per_atom": 0, "magnetic_order": "none"}, "notes_on_the_results": {"notes": ["The plasma frequency is 3.98 eV in the ab plane and 4.28 along c, with a root mean square of 4.08. On their own k-mesh, these sums have 0.66 states per eV and atom at the Fermi level.", "The resistivity times λ is 14.0 × 10⁻¹⁶ Ω m² in the ab plane and 11.7 along c, with a harmonic mean of 13.1."]}, "run_times": {"this_property": ["r²SCAN single point with band energies (12 atoms, 320 k-points, bands at 48 k-points): 20 s on 4 vCPUs (AMD EPYC).", "r²SCAN single point with band energies, 6 runs (12 atoms, 320 k-points): from 11 s (bands at 105 k-points) to 25 s (bands at 520 k-points) on 16 vCPUs (AMD EPYC), summing to 1.8 min.", "BoltzTraP2, band interpolation and Boltzmann transport, 4 runs (12 atoms, 13 bands): from 10 s (216 irreducible k-points) to 15 s (48 irreducible k-points) on 4 vCPUs (Intel Xeon), summing to 48 s.", "Together these used 33 vCPU-minutes."]}}